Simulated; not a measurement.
{"formula": "CdPdNpO6", "space_group": "P-31c", "property": "effective masses", "method": {"name": "r²SCAN without spin–orbit coupling or phonons, as the bare bands' conductivity masses, averaged over each edge's carriers at 300 K", "program": "The DFT code and BoltzTraP2 26.3.1"}, "notes": ["A carrier's mass is the harmonic mean over directions.", "The distance to the next band is the least at one k-point, among the states within 0.1 eV of the edge.", "The moments are held in their order, which a real crystal may have lost at 300 K. Another order, even of nearly the same energy, can halve or double a heavy mass.", "Values are capped at 50 mₑ. A heavier mass is only rough, and the interpolation's noise can make it far too light.", "In reality an actinide's 5f bands are much changed by spin–orbit coupling and by correlation, which are left out, so the figures for any edge that is made of them are only a rough guide.", "The remaining notes are on the crystal's structure and ground state.", "A partly filled 5f shell has several states in r²SCAN, and a calculation can end in one that is up to 0.1 eV per atom above the lowest, with another gap and another ranking of the magnetic orders.", "The ground state's moments on neptunium are the spins alone, without the orbital moments that spin–orbit coupling brings. The real moments on neptunium, and their order, may be quite different, or they may vanish.", "r²SCAN puts the filled 5f levels of neptunium too high and the empty ones too low, so the real gap may be much wider than r²SCAN's, as it was by 1.5 to 2 eV in our tests of three dioxides.", "With spin–orbit coupling a gap in r²SCAN is usually too narrow, so it needn't be nearer the real one than the gap without.", "r²SCAN can choose the wrong magnetic order, or give one to a crystal that really has none."], "caution": "Some of these results are doubtful; see the notes after them.", "structure": {"cell": {"a": 5.291, "c": 9.763}, "sites": [["Cd", "2b", 0, 0, 0], ["Pd", "2c", "1/3", "2/3", 0.25], ["Np", "2d", "2/3", "1/3", 0.25], ["O", "12i", 0.0086, 0.3573, 0.137]], "relaxed_in": "r²SCAN", "starting_structure": "a calculated one from the Alexandria database"}, "values": {"electron_mass_mₑ": 5.7, "electron_masses_by_direction_mₑ": {"in the ab plane": 5.2, "along c": 7.1}, "electron_density_of_states_mass_mₑ": 11, "effective_density_of_conduction_states_at_300_K_per_cm3": 8.7e+20, "conduction_bottom_at": "Γ", "distance_to_the_next_conduction_band_of_its_spin_eV": 0.0, "hole_mass_mₑ": 38, "hole_masses_by_direction_mₑ": {"in the ab plane": 32, "along c": "over 50"}, "hole_density_of_states_mass_mₑ": 27, "effective_density_of_valence_states_at_300_K_per_cm3": 3.6e+21, "valence_top_at": "M", "distance_to_the_next_valence_band_of_its_spin_eV": 0.0}, "ground_state": {"method": "r²SCAN", "program": "dft", "energy_above_hull_meV_per_atom": 51, "magnetic_order": "antiferromagnetic", "kind_of_order_is_decided_in_this_method": false}, "notes_on_the_results": {"notes": ["Two bands of one spin meet at the conduction bottom, to within 5 meV.", "Holes, whose edge lies at M: 32.4 mₑ in the ab plane and 61 along c, with a harmonic mean of 38.4. Their density-of-states mass, with all bands and valleys, is 27.3 mₑ. At the edge's own wavevector, the next band of its spin lies 0.29 eV lower. Among the states within 0.1 eV of the edge, that vertical distance falls to zero.", "HSE06 puts the valence top at Γ, so the holes' masses may differ from these.", "The gap of these bands, 1.51 eV, is well under HSE06's, 2.80, so their edges may be other states than the real ones, or have other shapes.", "The remaining notes are on the crystal's structure and ground state.", "The magnetic order is undecided, since the lowest states are too close to rank with confidence."], "on_the_method": {"known_error": "We have no test on magnets or on bands as narrow as its electrons' and holes', whose masses depend strongly on the functional, and whose real carriers often hop as small polarons."}}, "run_times": {"this_property": ["r²SCAN single point with band energies, 6 runs (18 atoms, 196 k-points, spin-polarised): from 48 s (bands at 2 k-points) to 3.1 min (bands at 320 k-points) on 16 vCPUs (Intel Xeon), summing to 11 min.", "BoltzTraP2, band interpolation and Boltzmann transport (18 atoms, 18 bands, 221 irreducible k-points): 16 s on 4 vCPUs (AMD EPYC).", "Together these used 3.1 vCPU-hours."]}}